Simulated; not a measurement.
{"formula": "SrCa2Al2", "space_group": "C2/m", "property": "electric field gradients and quadrupole couplings", "method": {"name": "r²SCAN", "program": "dft", "known_error": "In our tests on 74 crystals, none a known magnet or with a U, 83 quadrupole couplings lay typically 10% from the measured ones, but small ones can be far off, and in four salts with nearly degenerate d orbitals Fe's Mössbauer splittings were mostly 1.6 to 3 times too large."}, "notes": ["The gradients are for atoms at rest. Vzz is the tensor's principal value of largest size. A coupling is the size of eQVzz/h, for the isotope's tabulated quadrupole moment Q (Stone, IAEA, INDC(NDS)-0833, 2021).", "The gradients are those of the magnetic state, whose order, uneven filling of the orbitals or slight distortion can give a site a gradient or an asymmetry that the structure's symmetry forbids. Where it makes a site's atoms differ, the largest is given. An NQR line leaves out the hyperfine field of that order, which would split it."], "caution": "Some of these results are doubtful; see the notes after them.", "structure": {"cell": {"a": 12.405, "b": 4.499, "c": 6.272, "beta": 100.63}, "sites": [["Sr", "2a", 0, 0, 0], ["Ca", "4i", 0.3458, 0, 0.4134], ["Al", "4i", 0.2726, 0, 0.8986]], "relaxed_in": "r²SCAN", "starting_structure": "a calculated one from the Alexandria database"}, "values": {"sites": {"Sr": {"Vzz_1e21_V_per_m2": 6.09, "asymmetry": 0.46, "isotope": "87Sr", "quadrupole_coupling_size_MHz": 44.9, "highest_NQR_line_MHz": 7.36}, "Ca": {"Vzz_1e21_V_per_m2": 2.96, "asymmetry": 0.64, "isotope": "43Ca", "quadrupole_coupling_size_MHz": 2.92, "highest_NQR_line_MHz": 0.598}, "Al": {"Vzz_1e21_V_per_m2": 1.74, "asymmetry": 0.13, "Vzz_axis": "along a", "isotope": "27Al", "quadrupole_coupling_size_MHz": 6.18, "highest_NQR_line_MHz": 1.85}}}, "ground_state": {"method": "r²SCAN", "program": "dft", "energy_above_hull_meV_per_atom": 69, "magnetic_order": "antiferromagnetic"}, "notes_on_the_results": {"notes": ["By Löwdin's projections, Al's p orbital along the axis of Vzz holds 0.89 electrons, and the two across it 0.88 each on average. These counts move charge from anions to cations, so they compare only between sites with like neighbours, and to about 0.03 electron. In our tests an imbalance of under 0.2 electron followed the gradient poorly.", "At Sr and Ca, a coarser mesh of k-points may change the gradient by up to a quarter, or by 0.04 × 10²¹ V/m² where it is small.", "The remaining notes are on the crystal's structure and ground state.", "Each spin is spread over several atoms or lies between them. The spin density's absolute value adds up to 0.83 μB per formula unit, and the moments within atomic spheres, without their signs, to 0.05. The state that counts as parallel spins has a net moment of 0.38 μB per formula unit, though part of that state's own spin density is opposed, so that its absolute value adds up to 0.72. DFT often gives a metal weak moments that the real one lacks, so this one's may not be real.", "Another opposed order of its spins, which wasn't relaxed, may lie as low, and would have somewhat different moments and bands."]}, "run_times": {"this_property": ["r²SCAN single point with electric field gradients, 3 runs (10 atoms, spin-polarised): from 1.9 min to 16 min (both of those: 1,296 k-points) on 16 vCPUs (Intel Xeon), summing to 28 min.", "r²SCAN single point with electric field gradients (10 atoms, 540 k-points, spin-polarised): 4.9 min on 4 vCPUs (Intel Xeon).", "r²SCAN single point (10 atoms, 288 k-points, spin-polarised): 4.8 min on 4 vCPUs (Intel Xeon).", "r²SCAN single point (10 atoms, 288 k-points, spin-polarised): 4.9 min on 16 vCPUs (Intel Xeon).", "Together these used 9.4 vCPU-hours."]}}